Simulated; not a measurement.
{"property": "adsorption energy", "adsorbate": "CCTBA", "adsorbate_name": "dicobalt hexacarbonyl tert-butylacetylene", "adsorbate_formula": "C12H10Co2O6", "surface": "bare rutile TiO₂(110)", "series": ["Adsorption of CCTBA on rutile TiO₂(110), changing how the surface is ended"], "definition": "The energy of the slab with one adsorbate, less those of the relaxed clean slab and the free adsorbate, so that a negative one means binding. It has no zero-point, thermal or spin–orbit term.", "method": "Plane-wave PAW DFT, with a dipole correction and Gaussian smearing of 0.01 eV, extrapolated to none. r²SCAN+rVV10 relaxed the slabs at a cutoff of 570 eV with a shifted 2×2 mesh. rev-vdW-DF2, RPBE-D3, HSE06-D3 and ωB97M-V are self-consistent single points on those structures, at 510 eV (570 for ωB97M-V). D3 is the dftd3 library's, with zero damping for RPBE and Becke–Johnson damping for HSE06. The free adsorbate is in a box, at Γ, relaxed from a conformer that the learned potential OrbMol chose. The DFT code's cutoffs are the middle of a smooth edge, and its single points have its search for lower electronic states. The slab's runs have no spin, and that with the adsorbate was tested for a magnetic state.", "slab": "The slab was cut from the bulk crystal, with 3 trilayers, of which the lowest is held. Its back has split water, which stands in for the crystal below. Its pattern was then repeated in a wider cell. Its cell has 104 O, 16 H and 48 Ti, and one adsorbate on one side, which is 0.65 per nm².", "search": "The learned potential PET-MAD with D3 and another learned potential proposed poses from 240 starts and 64 further moves. DFT took a few steps in 14 trials, and went on to relax 4. The search was for the whole molecule, and didn't look for its reactions, whose products may lie much lower. A further search with PET-MAD, from 80 more starts, let the molecule's ligands slip on its metal, and DFT's trials include its best whole poses. Starts were put in contact, so a barrier may lie between the gas and a structure here.", "known_errors": "Against 25 measured energies of small molecules on bare MgO, TiO₂ and ZnO, r²SCAN+rVV10 passed our check. It missed them by 0.12 eV on average (20% of their mean), always binding too strongly, and changes between like cases by 0.08 eV (23%). The other methods' errors in the energies were 9% in rev-vdW-DF2, 17% in RPBE-D3, 24% in HSE06-D3 and 19% in ωB97M-V. None of those adsorbates had Co, so this case counts as unchecked. In 76 adsorptions of molecules on silicon and, less often, its oxide and nitride, mostly weak ones, the mean differences from our values corrected to CCSD(T) were 8% (0.05 eV) for r²SCAN+rVV10, 10% for rev-vdW-DF2, 12% for ωB97M-V, 15% for RPBE-D3 and 17% for HSE06-D3. In 70 random cases, two searches that were at least as thorough as this one differed by over 0.05 eV in five (by up to 1.2 eV, or about 50%), and in a sixth only one of them found a minimum with the molecule whole. So a lower structure is missed in a few per cent or more. In 25 cases, 1.3 to 2 times the area moved the energy by 0.02 eV on average (1%), and 0.19 at most. In 27 cases on nine crystalline faces, a slab half as thick again moved it by 0.01 eV on average (1%) and 0.08 at most, but on rutile TiO₂(110) the thickness moved it by up to 0.3 eV (12%).", "notes": ["Binding on this face swings with the number of layers. On the bare slab, split water is bound about 0.1 eV (8%) more strongly than the mean for six and seven layers, and NH₃ within 2% of it. The slab's highest filled level lies in its lower half, about 0.3 eV inside the upper half's gap."], "adsorption_energy_eV": {"r²SCAN+rVV10": -1.3, "rev-vdW-DF2": -1.0, "RPBE-D3": -0.87, "HSE06-D3": -1.41, "ωB97M-V": -1.36}, "agreement": "The 5 functionals agree on the sign. They span 0.54 eV, or 42% of r²SCAN+rVV10's value.", "log10_of_the_desorption_rate_per_s": {"about": "Only an estimate, which takes the binding energy for the barrier. Its prefactor of 1e16 per second is assumed, and could be off by two or three powers of ten. Each 0.1 eV of error in the energy is about another, and r²SCAN+rVV10 mostly binds too strongly, so the true rate is probably higher, and may lie outside the range. A reaction may come first.", "150 °C": {"r²SCAN+rVV10": 1, "range_over_the_functionals": [-1, 6]}, "300 °C": {"r²SCAN+rVV10": 5, "range_over_the_functionals": [4, 8]}}, "in_r²SCAN+rVV10": {"geometry": {"about": "A bond here is a distance within 0.4 Å of the sum of two covalent radii, or 0.3 Å with H.", "binding": "2 of its O are each bonded to 1 Ti of the surface.", "bonds_to_the_surface": {"adsorbate O (which had bonds to 1 C) to surface Ti (which had bonds to 5 O)": {"ang": [2.34, 2.38], "bond_index_ICOBI": [0.15, 0.14]}}, "height_of_its_lowest_O_over_the_outermost_O_ang": 0.94, "its_most_changed_bonds_free_and_adsorbed_ang": {"Co–C": [[1.781, 1.749], [1.783, 1.756], [1.787, 1.8], [1.784, 1.797]], "C–O": [[1.142, 1.154], [1.142, 1.153], [1.141, 1.138], [1.142, 1.139]]}, "largest_move_in_the_slab_but_for_H_ang": {"O": 0.08}, "shortest_distance_to_its_periodic_images_ang": 5.6}, "parts_of_the_energy_eV": {"straining_the_slab": 0.12, "straining_the_adsorbate": 0.06, "between_its_periodic_images_without_the_slab": -0.01, "joining_the_two_in_those_shapes": -1.47}, "rVV10's_term_within_the_whole_eV": -0.67, "bader_charges_e": {"net_on_the_adsorbate's_atoms": 0.03, "at_its_closest_bonds_before_and_after": {"adsorbate O (which had bonds to 1 C)": [-1.19, -1.25], "surface Ti (which had bonds to 5 O)": [2.33, 2.35]}}, "dipole_of_the_free_adsorbate_debye": 2.81, "shift_of_the_vacuum_level_on_adsorption_eV": -1.06, "other_relaxed_structures": [{"binding": "2 of its O are each bonded to 1 Ti of the surface.", "closest_bonds": ["adsorbate O (which had bonds to 1 C) to surface Ti (which had bonds to 5 O), 2.36 Å", "adsorbate O (which had bonds to 1 C) to surface Ti (which had bonds to 5 O), 2.40 Å"], "energy_from_the_same_zero_eV": -1.25}], "structure": {"about": "In Å, from the slab's nearest atom, with z along the outward normal.", "cell_ang": [[13.466, 0.0, 0.0], [-6.241, 11.364, 0.0], [0.0, 0.0, 34.0]], "adsorbate": ["C -2.09 -2.47 6.68", "C -0.93 -1.62 6.12", "C 0.12 -1.44 7.22", "C -0.31 -2.33 4.93", "C -1.48 -0.27 5.76", "C -1.97 0.86 6.29", "Co -3.02 0.38 4.73", "C -2.88 -0.62 3.29", "O -2.73 -1.30 2.37", "C -3.87 1.90 4.28", "O -4.39 2.87 4.03", "C -4.37 -0.38 5.56", "O -5.25 -0.86 6.10", "Co -0.77 1.31 4.83", "C 0.75 1.55 5.67", "O 1.74 1.74 6.21", "C -0.24 0.60 3.31", "O 0.06 0.07 2.34", "C -1.14 3.04 4.49", "O -1.37 4.13 4.30", "H -1.70 -3.42 7.04", "H -2.83 -2.68 5.91", "H -2.59 -1.96 7.51", "H -0.29 -0.92 8.09", "H 0.49 -2.41 7.54", "H 0.98 -0.87 6.85", "H -1.02 -2.47 4.11", "H 0.55 -1.78 4.54", "H 0.04 -3.32 5.22", "H -2.20 1.33 7.23"], "nearest_atoms_of_the_slab": ["Ti 0.00 0.00 0.00", "Ti -2.60 -1.41 0.00", "O -4.51 -1.06 0.22", "O 0.72 1.80 0.24", "O 1.90 -0.35 0.23", "O -1.89 0.38 0.21", "O -0.71 -1.78 0.23", "O -3.32 -3.21 0.25", "O -4.13 1.39 1.38", "O -1.56 2.81 1.39", "O -1.04 -4.24 1.40", "O 1.54 -2.81 1.40", "Ti 2.58 1.43 -0.06", "O 1.02 4.25 1.40", "Ti -5.18 -2.84 -0.06"]}}, "orbital_levels_from_the_vacuum_eV": {"about": "A thin slab's edges differ from a thick crystal's, and may be those of either face. An empty level within 1.2 eV of the vacuum is left out.", "r²SCAN+rVV10": {"clean_slab_over_the_whole_zone": {"highest_filled": -7.53, "lowest_empty": -5.3}, "free_adsorbate": {"highest_filled": -6.08, "lowest_empty": -3.33}, "clean_slab_on_the_mesh": {"highest_filled": -7.58, "lowest_empty": -5.2}, "with_the_adsorbate_on_the_mesh": {"highest_filled": -6.01, "lowest_empty": -4.13, "shares_of_those_on_the_adsorbate": [1.0, 0.0]}}, "HSE06": {"clean_slab_over_the_whole_zone": {"highest_filled": -8.26, "lowest_empty": -4.88}, "free_adsorbate": {"highest_filled": -6.54, "lowest_empty": -2.63}, "clean_slab_on_the_mesh": {"highest_filled": -8.32, "lowest_empty": -4.79}, "with_the_adsorbate_on_the_mesh": {"highest_filled": -6.49, "lowest_empty": -3.77, "shares_of_those_on_the_adsorbate": [1.0, 0.0]}}}, "runs_below": "They are those on the slab with its adsorbate, and any that ran out of memory. The references' had like inputs, and are left out with their warnings. The first steps were stopped after six on purpose, which the DFT code can call a failure.", "run_times": ["relaxations with a learned potential, and not DFT (198 atoms): 67 s on one shared H100.", "search for poses with the learned potential PET-MAD-S 1.6.0 and D3, 2 runs (198 atoms): 2,452 to 3,062 s each on 16 vCPUs (AMD EPYC).", "run in the DFT code that needed more memory, 8 runs: 209 to 579 s each on 8 vCPUs (AMD EPYC, Intel Xeon).", "r²SCAN+rVV10 first steps from several poses in the DFT code, 4 runs (198 atoms): 666 to 2,473 s each on 16 vCPUs (AMD EPYC, Intel Xeon).", "r²SCAN+rVV10 relaxation, 4 runs (198 atoms): 934 to 1,631 s each on 16 vCPUs (AMD EPYC, Intel Xeon).", "r²SCAN+rVV10 single point, 2 runs (198 atoms): 1,038 to 1,892 s each on 32 vCPUs (AMD EPYC, Intel Xeon).", "rev-vdW-DF2 and RPBE single points (198 atoms): 191 s on 16 vCPUs (AMD EPYC).", "run in the DFT code that needed more memory, 5 runs: 368 to 4,692 s each on 16 vCPUs (AMD EPYC, Intel Xeon).", "HSE06 single point (198 atoms): 3,449 s on 32 vCPUs (Intel Xeon).", "run in the DFT code that needed more memory: 3,791 s on 32 vCPUs (AMD EPYC).", "run in the DFT code that needed more memory: 5,800 s on 60 vCPUs (Intel Xeon).", "ωB97M-V single point (198 atoms): 7,517 s on 32 vCPUs (AMD EPYC)."]}